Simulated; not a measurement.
{"title": "Selective deposition: RuO₄ [ruthenium tetroxide] on a layer of the inhibitor Si(nPr)Cl₃ [trichloro(propyl)silane] on bare TiN(100)", "layer": {"each_molecule_binds_by": "Si(nPr)Cl₃ → SiC₃H₇Cl₂* + Cl*", "molecules_in_the_full_cell": 3, "molecules_per_nm2": 1.7, "note": "The layer is taken as given here, whether or not it would form and last at a process's temperature."}, "notation": "A star marks what is bound to the surface, and an inhibitor's group is written as its formula in square brackets.", "series": [{"series": "Selective deposition: RuO₄ [ruthenium tetroxide] on a layer of Si(nPr)Cl₃ [trichloro(propyl)silane] on each surface", "what_changes": "the surface"}, {"series": "Selective deposition: each precursor on a layer of Si(nPr)Cl₃ [trichloro(propyl)silane] on bare TiN(100)", "what_changes": "the precursor"}, {"series": "Selective deposition: RuO₄ [ruthenium tetroxide] on a layer of each inhibitor on bare TiN(100)", "what_changes": "the inhibitor"}], "method": {"slab": "The slab was cut from the bulk crystal, with 4 atomic layers. The lowest 2 are held at the bulk's places. Its pattern was then repeated in a wider cell. Learned potentials proposed the layer's packing. For this record DFT relaxed all but the 80 held atoms of the slab's 202 (Ti₈₀Si₃C₉H₂₁N₈₀Cl₉), in a periodic cell of 13.36 by 13.36 Å at 90° (1.78 nm²) that is 25 Å high. Those atoms and that height are the full layer's.", "dft": "Plane-wave PAW DFT, with a cutoff of 540 eV (around which the plane waves fade out), a 2×2 mesh of k-points shifted from Γ by 0.5 and 0.5 of a step, Gaussian smearing of 0.2 eV and a dipole correction. Each gas is one molecule in a box, at the same cutoff. Structures were converged on r²SCAN+rVV10's own forces, to 0.05 eV/Å, or at worst 0.1, unless a doubt says otherwise, by our optimiser, in which a learned potential only chooses the next point. Each energy is then a single point with a search for lower electronic states, magnetic ones included. The values in optB88-vdW and rev-vdW-DF2 are such single points on r²SCAN+rVV10's structures, and not those methods' own minima or saddles.", "search": "The structures were proposed by the potential PET-MAD (PET-MAD-S 1.6, learned from r²SCAN without spin), with D3(BJ) added. For binding, the whole precursor was dropped on the layer from up to 28 starts, and the lowest were briefly annealed with the layer. A reaction's own start counts as bound too, unless the potential's way in to it has a hump that would hinder it. A lower start behind such a hump is noted, or listed as a reaction if it binds by over 1.8 eV. Each search's energies count from the lowest, in DFT, of a few forms of the layer alone, among them any lower one that it had itself made. These reactions were searched, unless a note says otherwise: the sort that is fastest on the clean face and up to two others, at the roomiest places that the layer leaves, and the likeliest of a few sorts of attack on the inhibitor. For each, the precursor was lowered into the layer from up to 28 starts, held with its bonds half made, and annealed. The lowest structures were climbed to saddles, or scanned along those bonds. Where the top was low, the precursor was also drawn back out by stages, to look for a higher point on its way in. DFT then converged the best path's top and its products, but didn't follow the path between them. A saddle has a negative curvature in DFT along the reacting bonds, and may have soft unstable motions besides. Where none was reached, the top is a structure that springs held, without the springs' energy, which can lie above or below the true saddle. Where the way in has a top too, the values are for the one whose free energy at 500 K is estimated to be higher, and each rate takes whichever is higher by its own method and temperature. A second learned potential also annealed some of the best structures, and its structure is used where DFT found that clearly lower. A lower pose or path, or another reaction altogether, may exist.", "states": "All of these are r²SCAN+rVV10's, unless a key names another method. An atom's number is its place in the cell, and a bonded neighbour is any atom within about 1.3 times the sum of the covalent radii, which at a saddle can be a mere contact. Energies count from the surface before the step, with any arriving gas far away. Atoms' moments are Hirshfeld's. The dipole is the whole cell's, and is positive where its positive end is on top. The room above a site is the mean distance to the inhibitors' nearest heavy atom from points 1.5, 3 and 4.5 Å above it, each counted up to 6 Å. Positions are those of the precursor and the atoms that hold it, with the vacuum along +z.", "rates": "Rates are by transition-state theory, from each named method's energies on r²SCAN+rVV10's structures, with a value for each temperature. The spread is the range of the methods' logarithms. rev-vdW-DF2 and optB88-vdW are close kin, so their agreement shows little. Gases are ideal, with their translation, rigid rotation, symmetry number and spin. Vibrations from the clean face are r²SCAN+rVV10's harmonic ones for the same sort of state without the inhibitor, so they leave out any entropy that crowding takes. Estimated vibrations come from a rule of ours, which turns a gas's rigid motions into soft vibrations and is fitted to calculated ones, so their prefactors are only typical ones. On 919 calculated states, most of them outside that fit, it misses the free energy's thermal part by 12% on average (about 13-fold in a rate at 280 °C), and by far more with bulky ligands, so it's shifted to match a like calculated state where there is one. Every site is taken to cover 0.2 nm², to match the calculated one, to ignore its neighbours and to trap each molecule that strikes it while it's empty. Desorption follows from that by detailed balance. “At once” marks a constant over kT/h, about 10¹³ s⁻¹, where this theory fails and no spread is given. A reaction's rate is how fast an unreacted site is converted for good, if that were its only reaction. A product can fall back until its by-product leaves, or until a further step uses it up, which is assumed to take a second. Only the time that a site spends unreacted is counted, so a rate can exceed that step's. The rate includes the wait for a molecule, so it can't exceed the collisions, and methods that all reach that limit may still differ on the barrier. Tunnelling, other conformers and a weakly bound molecule's free gliding are left out, so the spread isn't the whole error. These are single steps on an ideal face, and not rates of growth."}, "known_errors": ["This method's transition states missed our check against measurements: r²SCAN+rVV10 put 18 of 19, mostly of small molecules on silicon and metals, lower against the gas than experiments do, and was off by 0.38 eV on average (76% of their mean size, or 3.7 decades in a rate at 250 °C), and rev-vdW-DF2 by 0.30 eV (59%). A second check judged r²SCAN+rVV10's mean errors by pass marks that we fixed beforehand. Its measurements are mostly of small molecules, and its desorptions mostly of weakly bound ones, near 200 K. The 55 free-energy barriers to desorption from metals were 22% off, mostly too high, which passes, but is no better than guessing one value for all (rev-vdW-DF2 was 30% off, mostly too low, and misses). Without Au and Ag r²SCAN+rVV10's error is 32%, which would miss. The 31 on bare oxides and graphite were 18% off, which passes (rev-vdW-DF2 was 29% off, and misses). The 20 prefactors of desorption were 1.5 decades off, mostly too high, which only just passes, but is no better than guessing one value for all. The 16 free-energy barriers to a first reaction on metals were 26% off, mostly too low, which misses (rev-vdW-DF2 was 26% off, mostly too low, and misses). The 14 free-energy barriers to a layer's decomposition on metals were 51% off, mostly too high, which misses, and is no better than guessing one value for all (rev-vdW-DF2 was 50% off, and misses). The worst was four times too high, in a perfect layer that left its fragments no free site, and 3 more layers gave no value. The 10 chances that a precursor reacts at a collision were 4.2 decades off, too high in 8, which misses, and is no better than guessing one value for all (rev-vdW-DF2 was 4.0 decades off, too high in 8, and misses). About half of those references are our estimates from the dose that saturates a face, whereas the calculation is for its best site. The 12 chances that H₂ or CH₄ reacts at a collision with a metal were 1.6 decades off, too high in 12, which passes (rev-vdW-DF2 was 1.0 decades off, too high in 10, and passes). The 43 full layers' densities were 27% off, which misses. On metals the outcome was right for 42 of 43 molecules that react on heating, and 18 of 27 that leave whole, which misses. Another 5 of its slowest cases hadn't ended. No rate was checked for a precursor of Mo, Ru or Hf, on a native oxide, or for any precursor on a layer.", "The layer is one packing in a small periodic cell, on an ideal slab, and a missing molecule repeats in every cell. A real layer has a range of gaps, and boundaries and dirt, and can spread aside to make room. A co-reactant can also change it, as by hydrolysing a silane's remaining ligands. So these numbers don't say whether a real film grows. No barrier in a layer has been checked against a measurement.", "Forty cases on layers were searched again, from another seed and with twice the effort. In r²SCAN+rVV10, 76 bound states moved by 0.06 eV on average (5% of the binding), and three were lower by 0.2 to 0.9 eV. 126 reactions' tops moved by 0.15 eV (13% of their mean distance from the gas's level): 12 were lower by 0.2 to 1.3 eV, and 14 higher by 0.2 to 1.0. So the fastest rate at 250 °C moved over a hundredfold on 17 of 75 faces. Both searches share their potentials and their rules for sites, and can miss the same path.", "Outside the rates, energies are electronic ones, extrapolated to no smearing, with no zero-point, thermal or entropy terms and no spin–orbit coupling. They hold for this slab and coverage, and the slab's size wasn't varied for this case.", "These are calculated steps on ideal slabs, and no forecast of whether or where a film grows, even where the methods agree. A rule that we built on such steps called 22 of 50 published cases of selective deposition rightly (44%), where always saying “no selectivity” gets 25."], "on_the_full_layer": {"doubts": ["Some of these results are doubtful; see the notes after them."], "the_layer_alone": {"room_above_the_roomiest_site_Å": 3.1, "work_function_eV": 4.23, "dipole_e_Å": -1.72}, "binding": {"doubts": ["Some of these results are doubtful; see the notes after them."], "value": {"quantity": "adsorption energy of the whole precursor, which is negative where it binds", "eV": {"r²SCAN+rVV10": -6.27, "optB88-vdW": -5.48, "rev-vdW-DF2": -5.08}, "agreement": "The slab's 3 methods with dispersion agree on the sign, and span 1.19 eV, or 19% of r²SCAN+rVV10's value."}, "held_by": "bonding of its O to the face's Ti and bonding of its Ru to an inhibitor's Cl", "shortest_distances_Å": {"its O to the face's Ti": 1.73}, "height_of_its_Ru_above_the_undisturbed_layer's_highest_heavy_atom_Å": -2.1, "bader_charge_of_the_bound_molecule_e": -1.63, "notes": ["optB88-vdW's values are less sure, since the program warned of the bound precursor and the layer alone (density in vacuum).", "rev-vdW-DF2's values are less sure, since the program warned of the bound precursor and the layer alone (density in vacuum)."], "notes_on_the_results": {"doubts": ["The program warned of the electronic state or energy of the bound precursor (density in vacuum)."]}}, "reactions": [{"sort": "scission of its Ru–O bond", "equation": "RuO₄ → RuO₃* + O*", "outcome": "DFT converged a saddle, which in the learned potential leads from the whole precursor to the products. On the way in between the inhibitors, the potential found no hump that lay above both its own top of the reaction and a level 1.1 eV under the gas.", "values": [{"quantity": "energy of the saddle, from the layer and the gas apart", "eV": {"r²SCAN+rVV10": -4.49, "optB88-vdW": -3.91, "rev-vdW-DF2": -3.51}, "agreement": "The slab's 3 methods with dispersion agree on the sign, and span 0.98 eV, or 22% of r²SCAN+rVV10's value."}, {"quantity": "barrier, from the bound precursor to the saddle", "eV": {"r²SCAN+rVV10": 1.78, "optB88-vdW": 1.57, "rev-vdW-DF2": 1.58}, "agreement": "The slab's 3 methods with dispersion span 0.21 eV, or 12% of r²SCAN+rVV10's value."}, {"quantity": "that top less the same reaction's on the clean face, each from its own reactants apart, in its own cell and at its own best site, which needn't be the same one", "eV": {"r²SCAN+rVV10": 2.49, "optB88-vdW": 2.16, "rev-vdW-DF2": 2.11}, "agreement": "The slab's 3 methods with dispersion agree on the sign, and span 0.38 eV, or 15% of r²SCAN+rVV10's value."}, {"quantity": "reaction energy with all the products on the surface, from the layer and the gas apart", "eV": {"r²SCAN+rVV10": -4.96, "optB88-vdW": -4.25, "rev-vdW-DF2": -3.81}, "agreement": "The slab's 3 methods with dispersion agree on the sign, and span 1.15 eV, or 23% of r²SCAN+rVV10's value."}], "notes": ["optB88-vdW's values are less sure, since the program warned of the layer alone (density in vacuum).", "rev-vdW-DF2's values are less sure, since the program warned of the reaction's top, the products on the surface and the layer alone (density in vacuum)."], "states": [{"state": "the reaction's top", "energy_eV": -4.49, "lengths_Å": {"Ru203–O205": 2.78, "O205–Ti134": 1.71}, "height_of_its_Ru_above_the_undisturbed_layer's_highest_heavy_atom_Å": -2.1, "bonded_neighbours_Å": {"Ti134": "O205 1.71, N152 2.17, N147 2.18, N151 2.23, N146 2.24, N114 2.46, Ru203 2.89", "Ru203": "O206 1.67, O207 1.93, O204 1.95, Cl202 2.34, Ti134 2.89", "O205": "Ti134 1.71, Ti135 2.43"}, "bader_charges_e": {"Ti134": 1.98, "Ru203": 1.6, "O205": -0.97}, "work_function_eV": 4.57, "dipole_e_Å": -2.06}, {"state": "the products on the surface", "energy_eV": -4.96, "lengths_Å": {"Ru203–O205": 3.12, "O205–Ti134": 1.98}, "height_of_its_Ru_above_the_undisturbed_layer's_highest_heavy_atom_Å": -2.4, "bonded_neighbours_Å": {"Ti134": "O205 1.98, N147 2.15, N152 2.16, N151 2.20, N146 2.22, N114 2.39", "Ru203": "O206 1.69, O204 2.06, O207 2.06, N146 2.22, Cl202 2.46", "O205": "Ti135 1.77, Ti134 1.98"}, "bader_charges_e": {"Ti134": 1.94, "Ru203": 1.31, "O205": -0.98}, "moments_muB": {"cell": 0.98, "Ti134": -0.06, "Ru203": 0.6, "O205": 0.0}, "work_function_eV": 4.62, "dipole_e_Å": -2.13}], "positions_Å": {"the reaction's top": "N114 1.34 4.01 10.26; Ti128 0.02 6.73 12.59; Ti133 -1.32 2.64 12.62; Ti134 1.42 4.05 12.71; Ti135 3.92 5.30 12.58; N146 -0.69 4.69 12.32; N147 2.02 6.08 12.22; N151 0.69 1.99 12.30; N152 3.39 3.28 12.23; Cl202 -2.63 5.36 14.84; Ru203 -0.42 4.59 14.87; O204 -1.15 2.86 14.36; O205 2.26 4.47 14.14; O206 0.12 4.37 16.43; O207 0.06 6.38 14.32"}}], "not_searched": ["No further reaction was searched, since in the learned potential the precursor reacts freely with the face itself."], "note_on_the_rates": "The bound precursor hardly leaves at these temperatures, so its metal is taken up however slowly it then reacts.", "rates": {"celsius": [150, 250, 350], "gas_pressure_Pa": 10, "log10_collisions_with_a_site_per_second": [4.3, 4.3, 4.2], "the_whole_molecule": {"vibrations": "estimated", "entropy_of_adsorption_J_per_mol_K_at_250_C_and_1_bar": -187, "desorption": {"log10_prefactor_per_second_at_250_C": 17.8, "arrhenius_activation_energy_eV_at_250_C": {"r²SCAN+rVV10": 6.25, "rev-vdW-DF2": 5.06, "optB88-vdW": 5.45}, "log10_rate_constant_per_second": {"r²SCAN+rVV10": [-56.6, -42.4, -32.8], "rev-vdW-DF2": [-42.5, -30.9, -23.1], "optB88-vdW": [-47.2, -34.7, -26.3], "spread": [14.1, 11.5, 9.7]}}, "log10_share_of_sites_taken_if_it_did_not_react": {"r²SCAN+rVV10": [0.0, 0.0, 0.0], "rev-vdW-DF2": [0.0, 0.0, 0.0], "optB88-vdW": [0.0, 0.0, 0.0], "spread": [0.0, 0.0, 0.0]}}, "reactions": [{"equation": "RuO₄ → RuO₃* + O*", "note": "By r²SCAN+rVV10 at 150 °C its product mostly falls back, so its rate rests on the assumed further step, and would be higher if that is quicker.", "vibrations": "from the clean face and estimated", "over_its_transition_state_from_the_bound_molecule": {"log10_prefactor_per_second_at_250_C": 13.2, "arrhenius_activation_energy_eV_at_250_C": {"r²SCAN+rVV10": 1.83, "rev-vdW-DF2": 1.62, "optB88-vdW": 1.62}, "log10_rate_constant_per_second": {"r²SCAN+rVV10": [-8.6, -4.4, -1.6], "rev-vdW-DF2": [-6.2, -2.5, 0.0], "optB88-vdW": [-6.0, -2.4, 0.1], "spread": [2.6, 2.0, 1.7]}}, "log10_reverse_rate_constant_per_second": {"r²SCAN+rVV10": [6.9, 7.9, 8.6], "rev-vdW-DF2": [8.8, 9.4, 9.9], "optB88-vdW": [8.4, 9.1, 9.6], "spread": [1.9, 1.5, 1.3]}, "log10_rate_of_first_reaching_its_product_per_site_per_second": {"r²SCAN+rVV10": [-8.6, -4.4, -1.6], "rev-vdW-DF2": [-6.2, -2.5, 0.0], "optB88-vdW": [-6.0, -2.4, 0.1], "spread": [2.6, 2.0, 1.7]}, "log10_rate_per_site_per_second": {"r²SCAN+rVV10": [-15.5, -12.3, -10.2], "rev-vdW-DF2": [-14.9, -11.9, -9.8], "optB88-vdW": [-14.4, -11.5, -9.5], "spread": [1.1, 0.8, 0.7]}}]}, "notes_on_the_results": {"doubts": ["The program warned of the electronic state or energy of the layer alone (density in vacuum)."]}}, "on_the_layer_with_one_molecule_missing": {"doubts": ["Some of these results are doubtful; see the notes after them."], "the_layer_alone": {"room_above_the_roomiest_site_Å": 4.8, "work_function_eV": 4.09, "dipole_e_Å": -1.56}, "binding": {"notes_on_the_results": {"doubts": ["No sound bound state of the whole precursor was found, but a pose reacted as DFT relaxed it."]}}, "reactions": [{"sort": "scission of its Ru–O bond", "equation": "RuO₄ → RuO₃* + O*", "outcome": "Its products didn't keep their bonds as DFT relaxed them."}, {"sort": "the reaction of a pose as DFT relaxed it", "equation": "RuO₄ → its products* (Ru–O parted)", "outcome": "A pose that the learned potential had reached from the gas, with springs keeping the precursor whole, reacted as DFT relaxed it. No barrier before that pose was searched for.", "doubts": ["Some of these results are doubtful; see the notes after them."], "values": [{"quantity": "reaction energy with all the products on the surface, from the layer and the gas apart", "eV": {"r²SCAN+rVV10": -8.12, "optB88-vdW": -7.18, "rev-vdW-DF2": -6.72}, "agreement": "The slab's 3 methods with dispersion agree on the sign, and span 1.40 eV, or 17% of r²SCAN+rVV10's value."}], "notes": ["optB88-vdW's values are less sure, since the program warned of the products on the surface and the layer alone (density in vacuum).", "rev-vdW-DF2's values are less sure, since the program warned of the products on the surface and the layer alone (density in vacuum)."], "states": [{"state": "the products on the surface", "energy_eV": -8.12, "height_of_its_Ru_above_the_undisturbed_layer's_highest_heavy_atom_Å": -3.7, "bonded_neighbours_Å": {"Ru189": "N160 1.98, O192 2.03, O193 2.04, O190 2.05, O191 2.05"}, "bader_charges_e": {"Ru189": 1.31}, "moments_muB": {"cell": 0.27, "Ru189": 0.25}, "work_function_eV": 4.61, "dipole_e_Å": -2.09}], "positions_Å": {"the products on the surface": "Ti124 1.26 10.71 12.68; Ti125 4.04 12.09 12.69; Ti129 2.66 7.96 12.70; Ti130 5.39 9.32 12.70; N160 3.33 10.03 12.31; Ru189 3.44 9.95 14.29; O190 4.07 11.89 14.41; O191 1.51 10.64 14.39; O192 5.35 9.31 14.44; O193 2.73 8.04 14.43"}, "notes_on_the_results": {"doubts": ["The program warned of the electronic state or energy of the products on the surface (density in vacuum)."]}}], "not_searched": ["No further reaction was searched, since in the learned potential the precursor reacts freely with the face itself."], "rates": {"celsius": [150, 250, 350], "gas_pressure_Pa": 10, "log10_collisions_with_a_site_per_second": [4.3, 4.3, 4.2], "reactions": [{"equation": "RuO₄ → its products* (Ru–O parted)", "note": "No barrier was found on the path to its product, so its rate is an upper limit.", "vibrations": "estimated", "log10_chance_that_a_colliding_molecule_reacts_before_it_leaves": {"r²SCAN+rVV10": [0.0, 0.0, 0.0], "rev-vdW-DF2": [0.0, 0.0, 0.0], "optB88-vdW": [0.0, 0.0, 0.0], "spread": [0.0, 0.0, 0.0]}, "log10_rate_per_site_per_second": {"r²SCAN+rVV10": [4.3, 4.3, 4.2], "rev-vdW-DF2": [4.3, 4.3, 4.2], "optB88-vdW": [4.3, 4.3, 4.2], "spread": [0.0, 0.0, 0.0]}}]}, "notes_on_the_results": {"doubts": ["The program warned of the electronic state or energy of the layer alone (density in vacuum)."]}}, "run_times": ["annealing of the layer with the learned potential PET-MAD and D3(BJ), 2 runs (188 to 202 atoms): 522 to 1,047 s each on 16 vCPUs (AMD EPYC).", "search for the precursor's poses on the layer with the learned potential PET-MAD and D3(BJ), 2 runs (193 to 207 atoms): 658 to 823 s each on 16 vCPUs (AMD EPYC, Intel Xeon).", "search for the precursor's reaction in the layer with the learned potential PET-MAD and D3(BJ), 2 runs (193 to 207 atoms): 2,613 to 3,389 s each on 16 vCPUs (AMD EPYC, Intel Xeon).", "r²SCAN+rVV10 relaxation of a molecule in the DFT code, with the learned potential PET-MAD choosing the steps (5 atoms): 27 s on 8 vCPUs (AMD EPYC).", "r²SCAN+rVV10 single point of a molecule in the DFT code, with a search for lower electronic states (5 atoms): 35 s on 8 vCPUs (AMD EPYC).", "r²SCAN+rVV10 relaxation, with the learned potential PET-MAD choosing the steps, 10 runs (188 to 207 atoms): 116 to 2,205 s each on 16 vCPUs (AMD EPYC, Intel Xeon).", "anneals by molecular dynamics, and relaxations with a learned potential, and not DFT, 2 runs (207 atoms): 160 to 176 s each on one shared H100.", "r²SCAN+rVV10 single point, with a search for lower electronic states, 5 runs (188 to 207 atoms): 1,235 to 4,039 s each on 16 vCPUs (AMD EPYC, Intel Xeon).", "r²SCAN+rVV10 relaxation, with the learned potential PET-MAD choosing the steps, 2 runs (207 atoms): 935 to 1,733 s each on 32 vCPUs (Intel Xeon).", "r²SCAN+rVV10 single point, with a search for lower electronic states, 3 runs (207 atoms): 542 to 836 s each on 32 vCPUs (AMD EPYC, Intel Xeon).", "r²SCAN+rVV10 search for a saddle in the DFT code, with the learned potential PET-MAD choosing the steps, 2 runs (207 atoms): 2,267 to 2,303 s each on 16 vCPUs (Intel Xeon).", "a run of the DFT code that needed more memory (207 atoms): 1,600 s on 16 vCPUs (Intel Xeon).", "rev-vdW-DF2 single point, with a search for lower electronic states, 3 runs (188 to 207 atoms): 337 to 1,484 s each on 16 vCPUs (AMD EPYC, Intel Xeon).", "optB88-vdW single point, with a search for lower electronic states, 3 runs (188 to 207 atoms): 681 to 2,991 s each on 16 vCPUs (AMD EPYC, Intel Xeon).", "rev-vdW-DF2 single point of a molecule in the DFT code, with a search for lower electronic states (5 atoms): 14 s on 8 vCPUs (AMD EPYC).", "optB88-vdW single point of a molecule in the DFT code, with a search for lower electronic states (5 atoms): 13 s on 8 vCPUs (AMD EPYC).", "rev-vdW-DF2 single point, with a search for lower electronic states, 3 runs (193 to 207 atoms): 562 to 1,520 s each on 32 vCPUs (AMD EPYC, Intel Xeon).", "optB88-vdW single point, with a search for lower electronic states, 3 runs (193 to 207 atoms): 328 to 447 s each on 32 vCPUs (AMD EPYC)."]}